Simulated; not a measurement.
{"formula": "BaMg2InGa", "space_group": "I4mm", "property": "surface energy and work function", "of": {"face": "(0 0 1)", "terminations": ["half a plane of Ba, with Ga at 1.38 Å beneath it as cut", "half a plane of Ba, with In at 1.37 Å beneath it as cut"]}, "method": {"name": "r²SCAN on a slab", "program": "dft", "known_error": "In our r²SCAN tests, work functions were 0.2 eV too low on average and up to 0.7 (37 faces of 16 crystals), and five elements' mean surface energies within 21% of measurement; compounds' are untested."}, "notes": ["The surface stress is rough: in our test on one face of a metal, it went from 0.8 to 1.9 N/m with the mesh and the thickness.", "The cut leaves half of one plane on each side, and a face that ends in a whole plane can have very different values.", "The cut breaks 17.4 Ba–Mg (3.76 to 3.96 Å), 8.7 Ba–Ga (3.66 Å), 8.7 Ba–In (3.66 Å) and 4.3 In–Ga (2.74 Å) bonds per nm², for the two new faces together.", "The slab's two sides differ, so its energy and stress are their means, and any pair of numbers is in the order of the terminations.", "The slab is bare and stoichiometric. A learned potential (PET-OMat) chose its cut and starting positions, from which r²SCAN relaxed it, with its middle held. A reconstruction may have been missed, and no other thickness was tried."], "values": {"mean_surface_energy_J_per_m2": 0.87, "work_function_eV": [2.2, 2.37], "mean_tensile_surface_stress_averaged_over_directions_N_per_m": 0.1, "outer_atoms_move_out_from_slab_middle_A": [{"Ba": -0.28}, {"Ba": -0.15}]}, "structure": {"cell": {"a": 4.798, "c": 12.089}, "sites": [["Ba", "2a", 0, 0, 0], ["Mg", "4b", 0, 0.5, 0.2392], ["In", "2a", 0, 0, 0.387], ["Ga", "2a", 0, 0, 0.6139]], "relaxed_in": "r²SCAN", "starting_structure": "a calculated one from the Open Quantum Materials Database", "slab": {"atoms": 30, "thickness_A": 18.1, "surface_cell": {"a": 4.8, "b": 9.6, "gamma": 90.0}}}, "ground_state": {"method": "r²SCAN", "program": "dft", "energy_above_hull_meV_per_atom": 3, "magnetic_order": "none"}, "notes_on_the_results": {"notes": ["Another cut of this face gives 0.88 J/m², as the mean of its two sides."]}, "run_times": {"this_property": ["The learned potential PET-OMat, first guess at the structure, which DFT may not use (5 atoms): 11 s on 4 vCPUs (AMD EPYC).", "The learned potential PET-OMat, screening and relaxations of candidate slabs, 3 runs (at most 112 atoms): from 36 s (1 face) to 3.5 min (12 faces) on 16 vCPUs (AMD EPYC), summing to 5.0 min.", "r²SCAN relaxation in a fixed cell, 5 runs (cell with vacuum): from 16 s (15 atoms, 64 k-points, 4 steps) to 82 s (25 atoms, 32 k-points, 4 steps) on 16 vCPUs, summing to 4.7 min.", "r²SCAN single point, 7 runs: from 16 s (15 atoms, 144 k-points, cell with vacuum) to 87 s (40 atoms, 48 k-points, cell with vacuum) on 16 vCPUs (AMD EPYC), summing to 5.5 min.", "r²SCAN single point, 3 runs (5 atoms): from 1.7 min to 3.0 min (both of those: 1,584 k-points) on 4 vCPUs (Intel Xeon), summing to 7.1 min.", "Together these used 4.5 vCPU-hours.", "These runs were for 5 cuts of its faces together."]}}